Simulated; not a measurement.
{"formula": "Nb2O2(SO4)3", "space_group": "Pna2_1", "property": "point defect", "of": {"defect": "interstitial H"}, "method": {"name": "HSE06 supercell at one k-point, with the atoms held where r²SCAN left them after a search in PBEsol, and corrected for its size", "program": "VASP 6.6.1, with our DFT code for the band gap and the permittivities, and pydefect 0.10.1 for the correction"}, "notes": ["Charges from +1 to −1 were calculated, in a supercell of 76 atoms whose images lie 8.7 Å apart. There, at one mean-value k-point, away from Γ, VASP relaxed 13 defect structures with PBEsol, and then, with r²SCAN, the best at each charge that the defect held. A relaxation stops, often at its first step in the second functional, once it is predicted to gain under 4 meV more in the first or 8 meV in the second, and that gain is counted. One that runs out of steps may have up to 50 meV left. The size correction (after Kumagai and Oba) uses a static permittivity of 5.2 to 10.8 by axis.", "Each charge's spin was chosen at a k-point that splits degenerate levels, and in PBEsol unless another came close there, so a higher one may be the true one. Only its likeliest places were calculated, so a lower one may have been missed. Only the nearest neighbours are listed, so longer bonds may be left out.", "The remaining notes are on the crystal's structure and ground state.", "In a wide-gap oxide of Ti, V, Nb, Ta, Mo or W, the gap in r²SCAN is typically 0 to 15% below the measured edge of absorption, by our tests."], "caution": "Some of these results are doubtful; see the notes after them.", "values": {"host_band_gap_eV": 4.75, "stable_charges": [1, 0, -1], "transition_levels": [{"charges": "+1/0", "above_valence_band_eV": 3.7, "below_conduction_band_eV": 1.05}, {"charges": "0/-1", "above_valence_band_eV": 3.9, "below_conduction_band_eV": 0.85}]}, "structure": {"cell": {"a": 9.964, "b": 11.889, "c": 8.686}, "sites": [["Nb", "4a", 0.0646, 0.1242, 0], ["Nb", "4a", 0.1193, 0.6205, 0.0459], ["S", "4a", 0.0542, 0.1392, 0.4323], ["S", "4a", 0.1675, 0.496, 0.6546], ["S", "4a", 0.2413, 0.3562, 0.1101], ["O", "4a", 0.0074, 0.0389, 0.5185], ["O", "4a", 0.0386, 0.7667, 0.9661], ["O", "4a", 0.0533, 0.4615, 0.5463], ["O", "4a", 0.0581, 0.1161, 0.2694], ["O", "4a", 0.0691, 0.1312, 0.8069], ["O", "4a", 0.1141, 0.5739, 0.7689], ["O", "4a", 0.1234, 0.6497, 0.2348], ["O", "4a", 0.1282, 0.8218, 0.5386], ["O", "4a", 0.137, 0.281, 0.0421], ["O", "4a", 0.1869, 0.1733, 0.4917], ["O", "4a", 0.2121, 0.4693, 0.0445], ["O", "4a", 0.2368, 0.3996, 0.7109], ["O", "4a", 0.2425, 0.3546, 0.2736], ["O", "4a", 0.2459, 0.0627, 0.0427]], "relaxed_in": "r²SCAN", "starting_structure": "a measured one from the Crystallography Open Database"}, "ground_state": {"method": "r²SCAN", "program": "our DFT code", "energy_above_hull_meV_per_atom": 0, "magnetic_order": "none"}, "notes_on_the_results": {"notes": ["VASP then ran HSE06 on three of the defect's structures and on the perfect cell, with the atoms held. Those are the states that were stable in r²SCAN or might become so, and the hybrid hasn't tested any other charge. The valence-band top is the perfect cell's highest level, moved by r²SCAN's step from its k-point to the true top, and the gap of 4.7 eV is HSE06's by our DFT code.", "As the Fermi level rises through the gap, the defect's charge goes from +1 to 0, then −1. (+1/0) lies 3.70 eV above the valence-band top and 1.05 eV below the conduction-band bottom. (0/−1) lies 3.90 eV above the valence-band top and 0.85 eV below the conduction-band bottom.", "Counting from the valence-band top, the study from r²SCAN's energies, in the same gap, has (+1/0) at 3.70 eV; (0/−1) at 4.57 eV.", "At a charge of +1, it has 1 O at 1.07 Å. At a charge of 0, with one unpaired electron and 86% of the atoms' spin on one Nb, it has 1 O at 1.06 Å. At a charge of −1, with two unpaired electrons and 82% of the atoms' spin on two Nb, it has 1 O at 0.98 Å.", "At a charge of 0, HSE06 leaves a force of 1.8 eV/Å, net of any in the perfect cell, on an atom, so that state might gain up to some tenths of an eV by relaxing.", "The charge 0 is stable by only 0.10 eV, which is within this method's error, so it may not be stable at all. In the study in r²SCAN, the last electron at a charge of −1 is bound hardly more deeply, if at all, than one that traps itself in the perfect crystal, which gains 0.91 eV with its self-interaction avoided. So it may belong or pass to the host, and that charge may not be stable. In such a compound of Nb, HSE06's gap may be too wide as well as too narrow, and the levels' depths err with it."], "on_the_method": {"known_error": "This sort of defect wasn't checked systematically, but donors' levels deeper than 0.1 eV were 0.3 eV from measured ones on average, and anion vacancies' 0.5 eV."}}, "run_times": {"this_property": ["Our DFT code, r²SCAN single point (76 atoms, 12 k-points): 90 s on 4 vCPUs (Intel Xeon Platinum 8124M).", "Our DFT code, HSE06 single point with band energies (76 atoms, 4 k-points, bands at 3 k-points): 6.2 min on 32 vCPUs (Intel Xeon).", "Our DFT code, r²SCAN single point with band energies (76 atoms, 24 k-points, bands at 4 k-points): 94 s on 4 vCPUs (Intel Xeon 6975P-C).", "Our DFT code, r²SCAN DFPT Γ-point phonons, permittivity and Born charges with their ground state (76 atoms, 12 k-points, further k-points of its own for the field's response): 11 min on 16 vCPUs (Intel Xeon 6975P-C).", "pydefect, finite-size charge corrections, 15 runs: 2 to 3 s each on 4 vCPUs, summing to 35 s.", "Its runs, timed or not, include those on the perfect crystal, and the semilocal search for the defect's structures."]}}